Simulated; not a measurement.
{"formula": "Fe5As4", "space_group": "I4/m", "property": "relaxed structure and formation energy", "method": {"name": "r²SCAN", "program": "dft", "known_error": "On magnetic metals in our tests, it missed measured formation enthalpies by 0.08 eV per atom and volumes by 2% on average. Its competing phases and elements may have used any of our builds. Put on one zero, their energies agreed within 0.13 meV per atom in nine of ten, but about one magnetic run in fifty ended in another state."}, "notes": ["The hull is built from a list of measured and predicted phases of these elements, in the same method. Most of those were relaxed by a learned potential and then loosely by DFT, which in a few left the potential's cell as it was.", "In our tests the cohesive energies of 22 transition metals missed by 0.4 eV per atom on average, and a compound carries its elements' errors in proportion.", "The states at the Fermi level are averaged over about 0.1 eV.", "A label such as Fe1 counts that element's sites, in the structure's order.", "Our list of phases has no other structure of this formula, so none was compared.", "r²SCAN puts the magnetic metals Cr, Fe and Co too low in energy beside many of their compounds, so one that has been made can seem unstable, most of all where that element is among its competing phases. In our tests, the formation energies of CoSb, Co₂P, Zr₂Co, HfCo₂, FeGe, FeSi and Cr₃Si lay about 0.1 to 0.2 eV per atom above measured ones, but those of Pt's alloys with Cr or Fe (CrPt₃, FePt, FePt₃ and Fe₃Pt) lay about as far below.", "r²SCAN can give a metal moments that are too large, or that the real one lacks, and can choose the wrong order."], "caution": "Some of these results are doubtful; see the notes after them.", "structure": {"cell": {"a": 9.161, "c": 3.143}, "sites": [["Fe", "2a", 0, 0, 0], ["Fe", "8h", 0.3033, 0.3846, 0], ["As", "8h", 0.0657, 0.2776, 0]], "relaxed_in": "r²SCAN", "before_relaxation": {"source": "a calculated one from the Alexandria database", "space_group": "I4/m", "cell": {"a": 8.428, "c": 3.482}, "sites": [["Fe", "2a", 0, 0, 0], ["Fe", "8h", 0.3069, 0.3846, 0], ["As", "8h", 0.0566, 0.2741, 0]]}}, "values": {"formation_energy_eV_per_atom": -0.09, "energy_above_hull_meV_per_atom": 6, "cohesive_energy_eV_per_atom": 3.96, "band_gap_eV": 0.0, "states_at_fermi_level_per_eV_per_atom": 0.38, "unenhanced_sommerfeld_coefficient_mJ_per_K2_per_mol_of_atoms": 0.89, "density_g_per_cm3": 7.29, "volume_Å3_per_atom": 14.65, "magnetic_order": "ferromagnetic", "kind_of_order_is_decided_in_this_method": true, "net_moment_μB_per_formula_unit": 11.33, "dimensions_of_bonding": 3, "is_polar": false, "nearest_neighbours_Å": {"Fe–As": 2.39}, "neighbours": {"Fe1": "4 As at 2.61 Å and 8 Fe at 2.61 Å", "Fe2": "5 As (1 at 2.39, 2 at 2.40 and 2 at 2.47 Å) and 2 Fe at 2.61 Å", "As": "6 Fe at 2.39 to 2.61 Å"}, "lowest_mixture_of_other_formulas": [{"formula": "FeAs", "space_group": "Pnma", "share_of_atoms": 0.872, "formation_energy_eV_per_atom": -0.105, "structure_is_from": "the Materials Project"}, {"formula": "Fe14As", "space_group": "P-1", "share_of_atoms": 0.128, "formation_energy_eV_per_atom": -0.029, "structure_is_from": "our own calculations"}], "energy_above_that_mixture_meV_per_atom": 6}, "notes_on_the_results": {"notes": ["DFT reaches this structure both by itself and after a learned potential has taken the relaxation's first steps. No distortion of lower symmetry was looked for, except any that an order of spins or orbitals brings, so the crystal may be unstable against one.", "The crystal's relaxation moved far from the starting structure.", "Through its 4 As, Fe1 shares edges with 8 Fe, and corners with 4 Fe (Fe–As–Fe 128°). Through its 5 As, Fe2 shares edges with 8 Fe, and corners with 9 Fe (Fe–As–Fe 124 to 139°).", "The formation energy is relative to ferromagnetic bcc Fe and black As (not its usual form)."]}, "run_times": {"relaxation_and_ground_state": ["The learned potential PET-OMat, first guess at the structure, which DFT may not use (9 atoms): 10 s on 4 vCPUs (AMD EPYC).", "r²SCAN single point, 11 runs (9 atoms): from 6 s (81 k-points, spin-polarised) to 23 s (320 k-points, spin-polarised, light settings) on 4 vCPUs, summing to 2.8 min.", "r²SCAN single point, 19 runs (spin-polarised): from 7 s (18 atoms, 162 k-points, light settings) to 85 s (18 atoms, 324 k-points, light settings) on 16 vCPUs, summing to 6.7 min.", "r²SCAN relaxation, 6 runs (spin-polarised): from 7 s (9 atoms, 135 k-points, 2 steps) to 32 s (9 atoms, 324 k-points, 8 steps) on 16 vCPUs (AMD EPYC), summing to 93 s.", "r²SCAN single point with band energies (9 atoms, 648 k-points, bands at 214 k-points, spin-polarised): 39 s on 16 vCPUs (Intel Xeon).", "Together these used 2.6 vCPU-hours."]}}